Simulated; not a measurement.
{"molecule": "SiMe(NMe2)3", "what": "The cross section and rate for the ionisation of tris(dimethylamino)(methyl)silane by electrons, with its polarisability, in the gas", "formula": "C7H21N3Si", "ligands": {"Me": "methyl", "NMe2": "dimethylamido"}, "about": "Each species is calculated as one molecule in vacuum, in its lowest form found. Molecules are chosen to fill series, and some have never been made.", "series": ["The ions of MMe(NMe2)3, in the gas", "The ions of Si(NMe2)3X, in the gas", "The ions of SiMeX3, in the gas", "The ions of SiMe₄₋ₙ(NMe2)ₙ, in the gas", "The ions of SiMe(NMe2)ₙ, in the gas"], "method": {"structure": "The lowest form found of the neutral, a singlet, from starts that the learned potential OrbMol-v2 proposed. It was relaxed in ωB97X-D3(BJ), in PySCF.", "cross_section": "The binary-encounter-Bethe (BEB) model of Kim and Rudd (Phys. Rev. A 50, 3954), a formula with no fitted constant, on the binding and kinetic energies of Hartree–Fock orbitals from PySCF 2.15.1. Those are in def2-TZVP. The level with the largest share (99%) of the orbital that ωB97X-D3(BJ)'s ion lacks is moved to ωB97M-V's vertical ionisation energy, as is any that lies above that, and the others keep Hartree–Fock's energies, which are often too deep. The rates depend strongly on those levels, so they're rougher than the peak. It's the total over all the ions that a collision gives, but leaves out excitation followed by autoionisation. Orbitals of like energies are listed together. Atoms beyond Ne have that basis uncontracted, and SBKJC core potentials, after Huo and Kim (Chem. Phys. Lett. 319, 576). Ionisation from those cores is left out.", "on_G₀W₀'s_levels": "The same sum, on ωB97X-D3(BJ)'s orbitals in that basis, with their binding energies from PySCF's G₀W₀ (density-fitted, by analytic continuation), and with no level moved. Each estimates a band of the photoelectron spectrum, without spin–orbit coupling, though beyond about 20 eV a real band often breaks up into satellites. Levels that DFT puts deeper than 40 eV only keep DFT's energies, and are marked so. A level's make-up is Löwdin's, in the free atoms' orbitals.", "dipole_and_polarisability": "ωB97M-V without its VV10 term, in PySCF, with all electrons in x2c-TZVPPall and diffuse functions. The polarisability is the electronic part alone, from the dipole in small static fields."}, "checks_against_measurements": ["On 13 measured peak cross sections of main-group molecules (etchants, CO2 and halides of Si, Ga, Ge and Sn), BEB on Hartree–Fock's levels is off by a mean of 1.54 Å² (20.6%), and it misses the limits that were set beforehand (20% in values, 50% in their differences, and 85% of those with the right sign). Its mean signed error is -9.8%, and its largest is 3.71 Å². Its differences between related molecules are 38% off, and 10 of the 11 that are clearly not zero have the right sign. On those 13, BEB on G₀W₀'s levels is off by 22.7%, and misses the limits too. On 7 more (alcohols, oxides of nitrogen and C2H2), which are too few to judge, the two are off by 12.5% and 20.6%, or 16.1% and 19.5% with a rough value for SiMe4.", "The rates, and the cross sections away from the peak, aren't checked.", "On 240 measured photoelectron bands up to 20 eV, of 50 small closed-shell molecules with no metal (matched in order), G₀W₀ is off by a mean of 0.24 eV (1.6%) and at most 1.0 eV, which passes the limit of 3% that was set beforehand. On 58 measured first bands of closed shells, many with heavy atoms, G₀W₀ is off by a mean of 0.15 eV (1.3%) and at most 0.5 eV, which passes the limit of 3% that was set beforehand. Radicals' aren't checked.", "On 16 measured polarisabilities (of hydrides, halides, three metallocenes and OsO4), ωB97M-V is off by a mean of 0.31 Å³ (3.6%), which passes the limit of 6% that was set beforehand, as do its trends. It had no case like this one, so this counts as unchecked."], "vertical_ionisation_energy_eV": {"ωB97M-V": 7.97, "PBE0-D3(BJ)": 7.46, "r²SCAN-D4": 7.14, "B2GP-PLYP-D3(BJ)": 7.66}, "Hartree–Fock_orbitals_[binding_eV,kinetic_eV,electrons]": [[9.2, 42.8, 2, "moved to the ionisation energy"], [9.5, 41.4, 4], [12.2, 31.5, 2], [13.1, 37.3, 4], [13.7, 33.0, 6], [14.5, 27.2, 12], [16.1, 33.1, 6], [16.7, 28.2, 6], [17.6, 27.4, 4], [18.7, 30.7, 2], [22.6, 38.9, 4], [23.5, 34.7, 2], [25.2, 32.9, 2], [25.7, 36.1, 6], [32.0, 47.3, 4], [32.8, 43.9, 2], [305.7, 436.0, 14], [422.3, 601.8, 6]], "BEB_cross_section_Å²": {"8 eV": 0.00538, "10 eV": 0.508, "12 eV": 1.39, "15 eV": 3.4, "20 eV": 9.42, "30 eV": 18.8, "50 eV": 26.9, "70 eV": 28.7, "100 eV": 28.1, "200 eV": 22.3, "500 eV": 13.1, "1000 eV": 7.94}, "its_peak": {"eV": 76, "Å²": 28.8}, "BEB_rate_coefficient_for_Maxwellian_electrons_m³_per_s": {"kT = 2 eV": {"value": 7.9e-16, "with_the_methods'_highest_and_lowest_ionisation_energies": [7.9e-16, 1.1e-15]}, "kT = 3 eV": {"value": 5.6e-15, "with_the_methods'_highest_and_lowest_ionisation_energies": [5.6e-15, 6.7e-15]}, "kT = 5 eV": {"value": 3.5e-14, "with_the_methods'_highest_and_lowest_ionisation_energies": [3.5e-14, 3.8e-14]}, "kT = 10 eV": {"value": 1.9e-13, "with_the_methods'_highest_and_lowest_ionisation_energies": [1.9e-13, 2e-13]}}, "on_G₀W₀'s_levels": {"G₀W₀_levels_[binding_eV,kinetic_eV,electrons,make-up]": [[8.2, 44.0, 2, "68% N 2p"], [8.5, 42.3, 4, "72% N 2p"], [11.3, 32.2, 2, "54% C 2p"], [12.1, 38.4, 4, "36% N 2p, 30% C 2p"], [12.9, 33.4, 6, "54% C 2p, 35% H 1s"], [13.7, 27.8, 12, "58% C 2p, 36% H 1s"], [14.9, 33.2, 6, "50% C 2p, 26% N 2p"], [15.4, 29.2, 6, "49% C 2p, 23% H 1s"], [16.2, 27.6, 4, "44% C 2p, 27% N 2p"], [17.1, 31.6, 2, "35% C 2p, 30% N 2p"], [20.1, 40.1, 4, "31% H 1s, 24% C 2s"], [20.8, 35.2, 2, "28% H 1s, 28% C 2s"], [22.2, 33.6, 2, "48% C 2s, 33% H 1s"], [22.8, 37.2, 6, "47% C 2s, 31% H 1s"], [27.3, 48.0, 4, "44% N 2s, 25% C 2s"], [27.8, 44.1, 2, "45% N 2s, 22% C 2s"], [279.7, 435.5, 14, "99% C 1s", "DFT's"], [391.3, 601.3, 6, "100% N 1s", "DFT's"]], "BEB_cross_section_Å²": {"10 eV": 0.824, "12 eV": 1.89, "15 eV": 4.83, "20 eV": 12.1, "30 eV": 22.6, "50 eV": 31.0, "70 eV": 32.7, "100 eV": 31.6, "200 eV": 24.9, "500 eV": 14.5, "1000 eV": 8.73}, "its_peak": {"eV": 72, "Å²": 32.7}, "BEB_rate_coefficient_for_Maxwellian_electrons_m³_per_s": {"kT = 2 eV": 1.1e-15, "kT = 3 eV": 7.6e-15, "kT = 5 eV": 4.5e-14, "kT = 10 eV": 2.3e-13}, "agreement": "Its first level, at 8.19 eV, is 3% above ωB97M-V's vertical ionisation energy. Its peak is 14% above that on Hartree–Fock's levels, and its rate at kT = 3 eV is 35% above theirs."}, "in_ωB97M-V": {"dipole_moment_D": 0.32, "mean_polarisability_Å³": 20.6}, "atoms_in_ωB97X-D3(BJ)_Å": "Si 0.000 0.000 0.000; C -1.647 -0.766 -0.445; H -1.897 -1.596 0.233; H -1.637 -1.164 -1.472; H -2.461 -0.027 -0.382; C 1.141 -2.480 0.466; N 1.241 -1.184 -0.171; C 2.579 -0.863 -0.616; H 1.445 -3.290 -0.223; H 1.783 -2.554 1.368; H 0.106 -2.678 0.782; H 2.943 -1.604 -1.352; H 3.310 -0.846 0.220; H 2.594 0.126 -1.095; C 0.238 1.182 -2.493; N 0.313 1.327 -1.055; C 1.012 2.521 -0.632; H -0.292 2.036 -2.955; H 1.242 1.123 -2.961; H -0.306 0.265 -2.763; H 2.060 2.546 -0.994; H 0.512 3.431 -1.014; H 1.032 2.581 0.465; C -1.115 1.422 2.099; N -0.054 0.555 1.631; C 1.091 0.518 2.513; H -0.780 2.475 2.200; H -1.491 1.099 3.088; H -1.962 1.412 1.398; H 1.554 1.518 2.645; H 0.808 0.154 3.519; H 1.859 -0.159 2.112", "run_times": ["ωB97X-D3(BJ) relaxations of a neutral species, with its vibrations, and its single points in four functionals and with spin–orbit coupling, and its ions at that structure, its Hartree–Fock orbitals and its dipole in small fields, in PySCF (32 atoms): 1,951 s on 16 vCPUs (AMD EPYC).", "ωB97X-D3(BJ) single points of a neutral and its cation, with the neutral's Hartree–Fock orbitals and G0W0 levels, in PySCF (32 atoms): 318 s on 16 vCPUs (AMD EPYC)."]}